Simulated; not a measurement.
{"formula": "LaScAu2", "space_group": "P4/mmm", "property": "relaxed structure and formation energy", "method": {"name": "r²SCAN", "program": "our DFT code", "known_error": "On alloys and other crystals with few anions or none in our tests, it missed measured formation enthalpies by 0.05 eV per atom and volumes by 1.5% on average. Its competing phases and elements may have used any of our builds. Put on one zero, their energies agreed within 0.13 meV per atom in nine of ten, but about one magnetic run in fifty ended in another state."}, "notes": ["A learned potential took the relaxation's first steps, and DFT finished it. No distortion of lower symmetry was looked for, except any that an order of spins or orbitals brings, so the crystal may be unstable against one.", "The values with spin–orbit coupling rest on a further run, with no atom moved. All the others leave it out. In our tests on six compounds, our DFT code and VASP differed by 0.01 eV per atom on average in the coupling's effect on the formation energy.", "The hull is built from a list of measured and predicted phases of these elements, in the same method. Most of those were relaxed by a learned potential and then loosely by DFT, which in a few left the potential's cell as it was.", "In our tests the cohesive energies of 22 transition metals missed by 0.4 eV per atom on average, and a compound carries its elements' errors in proportion.", "The states at the Fermi level are averaged over about 0.1 eV.", "The formation energy is relative to double hcp La, hcp Sc (ferromagnetic in r²SCAN, unlike the real metal; the moments lower that metal by about 40 meV per Sc atom) and fcc Au.", "Our list of phases has no other structure of this formula, so none was compared."], "values": {"formation_energy_eV_per_atom": -0.838, "energy_above_hull_meV_per_atom": 42, "cohesive_energy_eV_per_atom": 4.54, "band_gap_eV": 0.0, "states_at_fermi_level_per_eV_per_atom": 0.66, "unenhanced_sommerfeld_coefficient_mJ_per_K2_per_mol_of_atoms": 1.55, "density_g_per_cm3": 10.64, "volume_Å3_per_atom": 22.54, "magnetic_order": "none", "formation_energy_with_spin_orbit_eV_per_atom": -0.871, "band_gap_with_spin_orbit_eV": 0.0, "states_at_fermi_level_with_spin_orbit_per_eV_per_atom": 0.61, "dimensions_of_bonding": 3, "is_polar": false, "nearest_neighbours_Å": {"Sc–Au": 2.89, "La–Au": 3.31}, "neighbours": {"La": "8 Au at 3.31 Å, 4 La at 3.46 Å and 2 Sc at 3.76 Å", "Sc": "8 Au at 2.89 Å, 4 Sc at 3.46 Å and 2 La at 3.76 Å", "Au": "4 Sc at 2.89 Å, 5 Au (1 at 3.06 and 4 at 3.46 Å) and 4 La at 3.31 Å"}, "lowest_mixture_of_other_formulas": [{"formula": "LaAu", "space_group": "Cmcm", "share_of_atoms": 0.5, "formation_energy_eV_per_atom": -0.9, "structure_is_from": "the Materials Project"}, {"formula": "ScAu", "space_group": "Cmcm", "share_of_atoms": 0.5, "formation_energy_eV_per_atom": -0.86, "structure_is_by_analogy": true}], "energy_above_that_mixture_meV_per_atom": 42}, "structure": {"cell": {"a": 3.462, "c": 7.523}, "sites": [["La", "1a", 0, 0, 0], ["Sc", "1b", 0, 0, 0.5], ["Au", "2h", 0.5, 0.5, 0.2966]], "relaxed_in": "r²SCAN", "before_relaxation": {"source": "a calculated one from the Alexandria database", "space_group": "P4/mmm", "cell": {"a": 3.5, "c": 7.494}, "sites": [["La", "1a", 0, 0, 0], ["Sc", "1b", 0, 0, 0.5], ["Au", "2h", 0.5, 0.5, 0.2939]]}}, "notes_on_the_results": {"notes": ["The ScAu in the mixture lies 5 meV per atom below a measured form, which is in space group Pm-3m (COD 1510291).", "No lower state came from starting with parallel or opposed spins. The first, coarse run had moments, which died in the relaxation."]}, "run_times": {"relaxation_and_ground_state": ["The learned potential PET-MAD, first guess at the structure, which DFT may not use (4 atoms): 19 s on 4 vCPUs (AMD EPYC).", "Our DFT code, r²SCAN single point, 16 runs: from 6 s (4 atoms, 384 k-points, light settings) to 21 s (8 atoms, 192 k-points, spin-polarised, light settings) on 4 vCPUs (AMD EPYC), summing to 3.4 min.", "Our DFT code, r²SCAN relaxation, 2 runs (4 atoms, 432 k-points, spin-polarised, 5 steps): 19 to 21 s each on 4 vCPUs (AMD EPYC).", "Our DFT code, r²SCAN relaxation (4 atoms, 2,352 k-points, 5 steps): 14 s on 16 vCPUs (AMD EPYC).", "Our DFT code, r²SCAN single point with band energies (4 atoms, 486 k-points, bands at 234 k-points): 13 s on 4 vCPUs (AMD EPYC).", "Our DFT code, r²SCAN single point with density of states (4 atoms, 1,600 k-points): 12 s on 4 vCPUs (AMD EPYC).", "Our DFT code, r²SCAN+SOC single point with density of states (4 atoms, 1,600 k-points): 16 s on 16 vCPUs (AMD EPYC).", "Together these used 27 vCPU-minutes."]}}